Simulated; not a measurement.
{"formula": "Sb2(SO4)3", "space_group": "R-3c", "property": "relaxed structure and formation energy", "method": {"name": "r²SCAN", "program": "dft", "known_error": "On oxides and halides in our tests, it missed measured formation enthalpies by 0.07 eV per atom and volumes by 1% on average. Its competing phases and elements may have used any of our builds. Put on one zero, their energies agreed within 0.13 meV per atom in nine of ten, but about one magnetic run in fifty ended in another state."}, "notes": ["The values with spin–orbit coupling rest on a further run, with no atom moved. All the others leave it out.", "The hull is built from a list of measured and predicted phases of these elements, in the same method. Most of those were relaxed by a learned potential and then loosely by DFT, which in a few left the potential's cell as it was.", "A label such as O1 counts that element's sites, in the structure's order.", "The formation energy is relative to rhombohedral Sb, orthorhombic S₈ and O₂ molecules.", "The relaxed crystal is itself among the listed phases, one from the Materials Project.", "The gap in r²SCAN is typically 20 to 30% too narrow, by our tests.", "With spin–orbit coupling a gap in r²SCAN is usually too narrow, so it needn't be nearer the real one than the gap without."], "caution": "Some of these results are doubtful; see the notes after them.", "values": {"formation_energy_eV_per_atom": -1.366, "energy_above_hull_meV_per_atom": 18, "cohesive_energy_eV_per_atom": 4.19, "band_gap_eV": 4.22, "gap_is_direct": false, "least_direct_gap_eV": 4.3, "density_g_per_cm3": 3.5, "volume_Å3_per_atom": 14.83, "magnetic_order": "none", "formation_energy_with_spin_orbit_eV_per_atom": -1.36, "band_gap_with_spin_orbit_eV": 4.11, "least_direct_gap_with_spin_orbit_eV": 4.12, "dimensions_of_bonding": 3, "is_polar": false, "nearest_neighbours_Å": {"S–O": 1.45, "Sb–O": 2.06}, "neighbours": {"Sb": "6 O (3 at 2.06 and 3 at 2.58 Å) [SbO₃ trigonal pyramid]", "S": "4 O (2 at 1.45 and 2 at 1.51 Å)", "O1": "1 S at 1.45 Å and 1 Sb at 2.58 Å (S–O–Sb 141°)", "O2": "1 S at 1.51 Å and 1 Sb at 2.06 Å (S–O–Sb 135°)"}, "lowest_mixture_of_other_formulas": [{"formula": "Sb2O(SO4)2", "space_group": "P4_12_12", "share_of_atoms": 0.574, "formation_energy_eV_per_atom": -1.409, "structure_is_from": "the Materials Project"}, {"formula": "Sb2S6O21", "space_group": "P-1", "share_of_atoms": 0.426, "formation_energy_eV_per_atom": -1.288, "structure_is_from": "the Materials Project"}], "energy_above_that_mixture_meV_per_atom": -8}, "measured": ["Measured on Sb2(SO4)3 (P21/c): formation enthalpy -1.465 eV/atom (298 K).", "Measured on Sb2(SO4)3 (P21/c): formation enthalpy -2402 kJ/mol (298 K).", "Measured on Sb2S3O12 (P21/c): volume 12.96 Å³/atom (diffraction)."], "structure": {"cell": {"a": 9.269, "c": 20.336}, "sites": [["Sb", "12c", 0, 0, 0.1477], ["S", "18e", 0.3459, 0, 0.25], ["O", "36f", -0.0008, 0.2627, 0.3104], ["O", "36f", -0.0364, 0.1468, 0.9185]], "relaxed_in": "r²SCAN", "before_relaxation": {"source": "a calculated one from the Materials Project", "space_group": "R-3c", "cell": {"a": 9.303, "c": 22.806}, "sites": [["Sb", "12c", 0, 0, 0.1387], ["S", "18e", 0.2953, 0, 0.25], ["O", "36f", 0.0049, 0.2089, 0.3038], ["O", "36f", 0.0201, 0.2021, 0.9204]]}}, "notes_on_the_results": {"notes": ["DFT reaches this structure both by itself and after a learned potential has taken the relaxation's first steps. No distortion of lower symmetry was looked for, except any that an order of spins or orbitals brings, so the crystal may be unstable against one.", "The crystal's relaxation moved far from the starting structure.", "Through its 6 O, Sb shares corners with 6 S. Through its 4 O, S shares corners with 4 Sb.", "The crystal lies 18 meV per atom above another structure of this formula, one from OQMD in space group P2_1/c. That structure has a formation energy of −1.384 eV per atom and 13.4 Å³ per atom, and is listed with 68 atoms in its primitive cell. On its own mesh of k-points, that structure's gap is 4.7 eV in r²SCAN.", "No moments survive from a start with parallel spins.", "The band gap is indirect, from Γ to a point near k = (0.34, 0.34, 0). The least direct gap lies at Γ. Here k is in the reciprocal axes of the conventional cell."]}, "run_times": {"relaxation_and_ground_state": ["The learned potential PET-MAD, first guess at the structure, which DFT may not use (34 atoms): 17 s on 4 vCPUs (AMD EPYC).", "r²SCAN single point, 3 runs (34 atoms): from 21 s (16 k-points) to 36 s (3×3×3 k-mesh, spin-polarised) on 4 vCPUs (Intel Xeon), summing to 86 s.", "r²SCAN relaxation, 4 runs (34 atoms): from 4 s (16 k-points, 2 steps) to 29 s (3×3×3 k-mesh, 10 steps) on 16 vCPUs, summing to 50 s.", "r²SCAN single point with band energies, 3 runs (34 atoms, 3×3×3 k-mesh): from 12 s (bands at 25 k-points) to 22 s (bands at 23 k-points) on 16 vCPUs (Intel Xeon), summing to 54 s.", "r²SCAN+SOC single point with band energies, 2 runs (34 atoms, 16 k-points): 10 s (with a search for the band edges over many further k-points) and 13 s (bands at 10 k-points) on 16 vCPUs (AMD EPYC).", "Together these used 41 vCPU-minutes."]}}